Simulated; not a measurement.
{"formula": "Na2Sb2(C2O4)F6", "space_group": "C2/c", "property": "Seebeck coefficient against doping and temperature", "of": {"carriers": "holes"}, "method": {"name": "Boltzmann equation at a constant relaxation time, on HSE06's bands with spin–orbit coupling, as our own script fitted them to its levels and r²SCAN's", "program": "The DFT code and BoltzTraP2 26.3.1", "known_error": "In our only tests with gaps over 1 eV in r²SCAN, on three oxides and TiCoSb, whose gaps reach 2.2 eV, it fell short of all 14 measured coefficients, typically by a third. Our checks add no k-points between the lines that a note describes, so a value can occasionally be off by several times what they show, above all where many bands cross near an edge, as in a supercell."}, "notes": ["Each mass is that of one parabolic band with as many holes and the same conductivity or Seebeck coefficient.", "While one sign of carrier conducts, the coefficient depends on how the relaxation time changes with energy, and not on its length. The second set of values has scattering in proportion to the density of states, which in doped crystals missed measurements by more, nearly always falling short, and sometimes had the wrong sign.", "Doping only moves the Fermi level in the static crystal's bands, which is crude at 10²¹ per cm³. Phonon drag and polarons are left out, and whether the crystal can be so doped or so heated isn't calculated.", "The remaining notes are on the crystal's structure and ground state.", "The gap in r²SCAN is typically 20 to 30% too narrow, by our tests."], "caution": "Some of these results are doubtful; see the notes after them.", "structure": {"cell": {"a": 17.191, "b": 6.349, "c": 8.217, "beta": 97.93}, "sites": [["Na", "8f", 0.2094, 0.1151, 0.3225], ["Sb", "8f", 0.1055, 0.3772, 0.8901], ["C", "8f", 0.0322, 0.0729, 0.4719], ["O", "8f", 0.0288, 0.2641, 0.5045], ["O", "8f", 0.0833, 0.0131, 0.897], ["F", "8f", 0.1335, 0.3079, 0.1223], ["F", "8f", 0.1925, 0.411, 0.4564], ["F", "8f", 0.1966, 0.2338, 0.8116]], "relaxed_in": "r²SCAN", "starting_structure": "a measured one from the Crystallography Open Database"}, "values": {"net_doping_per_cm3": [1e+18, 1e+19, 1e+20, 1e+21], "seebeck_coefficient_microvolt_per_K": {"300 K": [666, 468, 270, 87], "600 K": [737, 539, 341, 153], "900 K": [774, 576, 378, 182]}, "seebeck_coefficient_with_scattering_by_density_of_states_microvolt_per_K": {"300 K": [652, 453, 255, 66], "600 K": [718, 520, 322, 136], "900 K": [765, 566, 369, 179]}, "seebeck_coefficient_by_axis_microvolt_per_K": {"best conducting": {"300 K": [674, 475, 278, 99], "600 K": [749, 550, 353, 163], "900 K": [784, 585, 387, 190]}, "second": {"300 K": [640, 442, 241, 28], "600 K": [680, 481, 282, 77], "900 K": [706, 507, 308, 103]}, "third": {"300 K": [683, 485, 287, 105], "600 K": [757, 559, 361, 170], "900 K": [799, 601, 403, 208]}}, "conductivity_over_relaxation_time_1e18_per_ohm_m_s": {"300 K": [0.0078, 0.078, 0.77, 6.6], "600 K": [0.0066, 0.066, 0.66, 6.0], "900 K": [0.0059, 0.059, 0.58, 5.5]}, "conductivity_over_relaxation_time_by_axis_1e18_per_ohm_m_s": {"best conducting": {"300 K": [0.017, 0.17, 1.7, 16], "600 K": [0.016, 0.16, 1.6, 15], "900 K": [0.015, 0.15, 1.5, 14]}, "second": {"300 K": [0.0055, 0.054, 0.53, 3.2], "600 K": [0.0033, 0.033, 0.32, 2.2], "900 K": [0.0022, 0.022, 0.21, 1.5]}, "third": {"300 K": [0.0005, 0.005, 0.051, 0.51], "600 K": [0.0005, 0.005, 0.05, 0.49], "900 K": [0.00049, 0.0049, 0.049, 0.48]}}, "fermi_level_below_the_valence_band_top_eV": {"300 K": [-0.15, -0.09, -0.03, 0.07], "600 K": [-0.34, -0.22, -0.1, 0.05], "900 K": [-0.55, -0.37, -0.19, 0.01]}, "conductivity_mass_in_electron_masses": {"300 K": [3.6, 3.6, 3.7, 4.3], "600 K": [4.2, 4.3, 4.3, 4.7], "900 K": [4.8, 4.8, 4.8, 5.2]}, "seebeck_mass_in_electron_masses": {"300 K": [3.8, 3.8, 3.7, 3.1], "600 K": [3.3, 3.3, 3.3, 3.1], "900 K": [2.9, 2.9, 2.9, 2.7]}, "highest_power_factor_over_relaxation_time_1e10_W_per_m_K2_s": {"300 K": 7.0, "600 K": 14, "900 K": 18}, "doping_at_that_power_factor_per_cm3": {"300 K": 3e+20, "600 K": 9e+20, "900 K": 1e+21}, "seebeck_coefficient_at_that_power_factor_microvolt_per_K": {"300 K": 172, "600 K": 164, "900 K": 182}, "gap_of_these_bands_eV": 4.63}, "ground_state": {"method": "r²SCAN", "program": "dft", "energy_above_hull_meV_per_atom": 29, "magnetic_order": "none"}, "notes_on_the_results": {"notes": ["The bands are r²SCAN's, corrected by a fit to HSE06's own levels at 36 k-points. Near the edges the fit misses a point that is left out of it by about 2 meV, on average.", "The bands have a gap of 4.63 eV, against a gap of 3.47 eV in r²SCAN with spin–orbit coupling.", "Within 0.3 eV of their top, the valence bands have maxima at the zone-boundary point k = (0.5, 0.5, 0) (one valley) and at the zone-boundary point k = (0.5, 0.5, −0.5) (one valley, 0.13 eV lower). Here k is in the reciprocal axes of the conventional cell. Valleys with a barrier of under 15 meV between them count as one. Where two bands cross, the interpolation can make the crossing look like a valley.", "The sums count the calculated bands' states within 1.2 eV of the band edges, with BoltzTraP2's limit on the Fermi function's argument (fd._FD_XMAX) set to 60. For the second set, our script finds the mean squared velocity at each energy in bins of 0.005 meV, on up to eight randomly shifted k-meshes.", "BoltzTraP2 interpolated the bands from 420 k-points that symmetry leaves distinct, and misses further points near the edges by about 1 meV. The crystal's lattice planes lie up to 8.5 Å apart, so each k-point near a band edge was put on a line of 16 across the zone, at right angles to those planes. As a check, the sums were repeated with lines of half as many, and with a Fourier series that is smoother from one line to the next, each time with other random shifts. That changes the given tables of Seebeck coefficients and conductivities by 1% or less, with a coefficient's size taken as at least 86 μV/K and at most 500.", "The values without an axis are for grains of all orientations side by side. In so low a symmetry the axes are the conductivity's principal ones, which are found anew at each doping and temperature. It can conduct under 5% as well along the third as it does at best, so the coefficient there is of little use.", "The highest power factor is sought among the dopings of 10¹⁷ to 10²¹ per cm³ that give the coefficient the carriers' own sign, and leave the Fermi level within 0.5 eV of the gap. At 900 K it is still rising at one of those limits."]}, "run_times": {"this_property": ["r²SCAN+SOC single point with band energies, 4 runs (32 atoms, 24 k-points): from 18 s (bands at 6 k-points) to 65 s (bands at 31 k-points) on 16 vCPUs, summing to 2.4 min.", "Gaussian-process model of a hybrid's correction to the bands, 3 runs: 1 to 2 s each on 4 vCPUs (Intel Xeon), summing to 4 s.", "HSE06+SOC single point with band energies, 5 runs (32 atoms, 10 k-points, bands at 6 k-points, light settings): 64 s to 2.4 min each on 32 vCPUs, summing to 7.5 min.", "r²SCAN+SOC single point with band energies, 6 runs (32 atoms, 24 k-points): from 87 s (bands at 58 k-points) to 4.8 min (bands at 57 k-points) on 16 vCPUs (Intel Xeon), summing to 18 min.", "BoltzTraP2, band interpolation and Boltzmann transport, 3 runs (32 atoms, 8 bands): from 13 s (214 irreducible k-points) to 15 s (420 irreducible k-points) on 4 vCPUs (AMD EPYC), summing to 42 s.", "BoltzTraP2, band interpolation and search for valleys (32 atoms, 8 bands, 82 irreducible k-points): 3 s on 4 vCPUs (AMD EPYC).", "Together these used 9.5 vCPU-hours."]}}